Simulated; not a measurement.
{"material": "amorphous Co₅₉B₃₀Ta₁₁", "nominal_atomic_percent": {"B": 30.0, "Co": 59.0, "Ta": 11.0}, "how_its_cells_were_made": "The learned potential PET-OMat-S 1.0 cooled 4 melts of about 100 atoms (starting temperature 3300 to 4000 K) at 92 to 110 K/ps, with its pressure corrected to DFT's, to 45% of their starting temperature, and then to 300 K in a few ps. VASP, in r²SCAN at one k-point, with collinear spin from a ferromagnetic start, then relaxed each glass's atoms and volume at 0 K. So fast a quench leaves more disorder than a real glass has, and the composition may really crystallise or unmix.", "cell": "Number 2 of 4. One cell's values scatter about the glass's.", "atoms_in_the_cell": {"B": 30, "Co": 59, "Ta": 11}, "structure": {"method": "A learned potential's quench, relaxed in r²SCAN by VASP.", "cubic_cell_side_angstrom": 9.93, "positions_angstrom": {"B": [[5.88, 9.01, 5.12], [1.07, 0.56, 2.75], [8.61, 5.96, 4.3], [8.25, 2.9, 8.24], [3.72, 5.95, 6.05], [9.53, 9.45, 2.2], [0.52, 0.76, 5.72], [2.82, 3.52, 8.98], [4.8, 7.44, 8.9], [5.57, 1.57, 0.22], [7.74, 2.49, 3.22], [3.18, 1.59, 3.31], [1.51, 6.57, 3.62], [7.79, 2.02, 6.62], [6.01, 4.81, 9.41], [6.93, 7.35, 1.58], [3.32, 2.4, 7.75], [2.79, 4.25, 5.29], [8.47, 7.31, 0.79], [7.22, 3.63, 1.98], [3.82, 8.93, 8.2], [1.59, 6.95, 9.33], [1.06, 9.03, 6.02], [4.38, 8.59, 1.67], [7.26, 1.42, 1.14], [4.04, 5.4, 2.16], [2.08, 5.46, 6.6], [0.63, 0.59, 8.61], [1.17, 5.65, 0.67], [9.8, 3.99, 8.26]], "Co": [[2.06, 0.96, 7.0], [7.93, 9.4, 0.96], [2.76, 4.15, 0.91], [6.28, 0.92, 5.86], [9.86, 7.44, 4.77], [9.75, 9.7, 4.15], [8.86, 4.12, 3.37], [2.21, 0.17, 4.55], [6.99, 5.55, 5.82], [3.13, 6.96, 7.74], [1.47, 3.46, 6.77], [9.65, 1.8, 7.26], [5.67, 2.44, 3.2], [7.79, 4.95, 8.33], [5.51, 6.01, 7.58], [0.82, 0.27, 0.67], [5.31, 4.22, 1.33], [5.52, 0.36, 1.75], [3.3, 5.79, 3.97], [3.12, 8.18, 0.07], [3.99, 5.52, 9.48], [0.92, 5.21, 4.98], [8.99, 1.47, 9.71], [6.94, 7.38, 9.33], [1.7, 2.25, 1.8], [1.18, 2.51, 9.06], [7.47, 5.4, 0.96], [3.53, 8.1, 3.53], [3.62, 4.37, 7.34], [2.98, 0.0, 2.1], [4.06, 2.18, 1.5], [4.66, 0.24, 3.96], [4.65, 0.85, 7.76], [3.55, 3.6, 3.3], [6.87, 3.24, 4.92], [8.41, 7.85, 2.82], [7.05, 3.05, 9.9], [5.35, 9.2, 9.65], [5.05, 7.11, 5.23], [3.77, 9.19, 6.12], [8.77, 1.83, 4.89], [9.77, 6.11, 2.24], [5.86, 8.58, 7.21], [1.54, 8.8, 8.24], [4.65, 3.05, 9.23], [7.84, 7.14, 7.27], [1.37, 4.53, 2.69], [9.0, 8.79, 8.78], [1.26, 8.39, 2.9], [1.59, 5.03, 8.69], [2.25, 7.41, 5.45], [2.5, 6.59, 1.74], [7.42, 7.64, 4.92], [5.09, 6.87, 1.05], [4.93, 4.55, 5.29], [9.22, 1.53, 2.26], [9.43, 6.12, 9.49], [5.85, 8.15, 3.08], [0.48, 7.98, 0.77]], "Ta": [[7.27, 0.2, 3.49], [3.05, 0.85, 9.61], [3.94, 2.12, 5.48], [0.34, 6.87, 7.19], [9.54, 3.78, 0.72], [6.05, 3.36, 7.3], [1.13, 2.59, 4.32], [8.49, 9.48, 6.3], [6.28, 5.6, 3.31], [7.05, 0.75, 8.5], [8.94, 4.13, 6.09]]}}, "density": {"method": "The volume that VASP's r²SCAN gave after the learned potential's quench.", "known_error": "Against 31 measured amorphous metals it was 3% high on average, and its root-mean-square error in a change was 9%.", "g_per_cm3": 9.82}}